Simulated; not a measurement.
{"formula": "RbAgThSe3", "space_group": "Cmcm", "property": "phonon spectrum", "method": {"name": "harmonic phonons by finite displacements in r²SCAN+rVV10", "program": "The DFT code for the forces and phonopy 4.13 for the interpolation, with our own scripts for the force constants and sums", "known_error": "In our tests of r²SCAN on insulators without moments, the highest optical frequency at Γ, without any longitudinal shift, was typically 1.3% from the measured one (91 crystals) and the entropy at 298 K 1.2% (62), with nine in ten within about 6 and 4%, but one soft polar mode was 30% too low."}, "notes": ["The force constants are from frozen waves at 6 distinct wavevectors, on a superlattice that is at least 8 Å across.", "The LO–TO splitting is from Born charges and ε∞ found by perturbation theory with r²SCAN.", "The optical frequencies at Γ are without the shift of the longitudinal modes.", "On a superlattice under 10 Å across the displacements may be off by 5% or more, since it has few of the long waves on which they rest.", "The sums over the modes are given whether or not the crystal survives to each temperature, and leave out anharmonicity and thermal expansion.", "An instability between the calculated wavevectors could be missed, as could a weak one to a uniform strain.", "The Debye temperature is that of a Debye spectrum with the same mean frequency, and can lie far from the usual one, which rests on the sound waves.", "The dispersion's lines are in the reciprocal axes of the conventional cell, and run from Γ up to the wave that doubles the primitive cell. A point with * is interpolated, which is least sure for the lowest branches, and can make a real mode imaginary. At ζ = 0 the longitudinal modes have their shift for that direction. On a superlattice under 10 Å across, a low mode with * can be off by half or more, as one was in our test of HfVGe.", "Wavevectors q are in the reciprocal axes of the conventional cell. After ≡ comes the shortest equivalent one.", "The vibrations are calculated without spin–orbit coupling, which can shift them with such heavy atoms.", "The remaining notes are on the crystal's structure and ground state.", "r²SCAN+rVV10 puts Cu's and Ag's filled d levels too high, so such a compound's gap is typically 0.6 to 1.1 eV too narrow, and can close."], "structure": {"cell": {"a": 4.315, "b": 14.827, "c": 11.043}, "sites": [["Rb", "4c", 0, 0.2537, 0.25], ["Ag", "4c", 0, 0.5389, 0.25], ["Th", "4a", 0, 0, 0], ["Se", "4c", 0, 0.9324, 0.25], ["Se", "8f", 0, 0.3704, 0.5467]], "relaxed_in": "r²SCAN+rVV10", "starting_structure": "a calculated one from the Open Quantum Materials Database"}, "values": {"has_imaginary_modes": false, "highest_frequency_cm-1": 204, "optical_frequencies_at_gamma_cm-1": [40, 45, 47, 49, 59, 62, 62, 63, 70, 70, 71, 79, 83, 88, 105, 128, 129, 130, 131, 137, 141, 141, 148, 149, 150, 151, 161, 164, 171, 178, 179, 184, 192], "highest_longitudinal_frequency_at_gamma_cm-1": 204, "frequencies_at_zone_boundary_cm-1": {"q = (1, 0, 0) ≡ (0, 1, 0)": [20, 27, 33, 37, 46, 50, 51, 53, 56, 56, 66, 69, 69, 72, 78, 80, 90, 111, 128, 129, 129, 130, 137, 142, 142, 150, 150, 152, 152, 159, 163, 171, 173, 190, 191, 195], "q = (0, 0, 1/2)": [21, 21, 27, 27, 47, 47, 57, 57, 63, 63, 67, 67, 70, 70, 85, 85, 90, 90, 128, 128, 130, 130, 140, 140, 150, 150, 151, 151, 155, 155, 172, 172, 183, 183, 199, 199], "q = (1, 0, 1/2) ≡ (0, 1, 1/2)": [30, 30, 37, 37, 48, 48, 55, 55, 62, 62, 64, 64, 67, 67, 77, 77, 97, 97, 129, 129, 129, 129, 140, 140, 150, 150, 151, 151, 155, 155, 167, 167, 189, 189, 193, 193], "q = (1/2, 1/2, 0)": [43, 49, 50, 51, 52, 53, 63, 63, 66, 67, 68, 79, 79, 82, 86, 99, 99, 106, 126, 131, 135, 137, 144, 144, 148, 148, 156, 158, 160, 161, 163, 169, 176, 179, 184, 189], "q = (1/2, 1/2, 1/2)": [47, 47, 50, 50, 54, 54, 66, 66, 66, 66, 78, 78, 80, 80, 89, 89, 101, 101, 128, 128, 135, 135, 146, 146, 146, 146, 157, 157, 161, 161, 166, 166, 183, 183, 184, 184]}, "dispersion_cm-1": {"(ζ, 0, 0)": {"ζ = 0": [0, 0, 0, 40, 45, 47, 49, 59, 62, 62, 63, 70, 70, 71, 79, 83, 88, 105, 127, 130, 131, 137, 141, 141, 148, 149, 150, 151, 161, 164, 171, 178, 179, 184, 192, 193], "ζ = 1/2*": [44, 49, 50, 51, 52, 53, 63, 63, 66, 67, 68, 79, 79, 83, 84, 99, 101, 104, 126, 131, 135, 137, 144, 144, 147, 148, 157, 158, 160, 161, 163, 169, 176, 179, 184, 189], "ζ = 1": [20, 27, 33, 37, 46, 50, 51, 53, 56, 56, 66, 69, 69, 72, 78, 80, 90, 111, 128, 129, 129, 130, 137, 142, 142, 150, 150, 152, 152, 159, 163, 171, 173, 190, 191, 195]}, "(0, ζ, 0)": {"ζ = 0": [0, 0, 0, 40, 45, 47, 49, 59, 62, 62, 63, 70, 70, 71, 79, 83, 100, 105, 127, 129, 130, 131, 137, 141, 141, 148, 149, 151, 151, 161, 165, 171, 178, 184, 192, 195], "ζ = 1/2*": [14, 18, 25, 37, 46, 48, 51, 55, 58, 60, 67, 68, 70, 72, 79, 80, 95, 109, 128, 129, 129, 130, 137, 142, 142, 149, 150, 151, 152, 162, 162, 171, 175, 188, 191, 195], "ζ = 1": [20, 27, 33, 37, 46, 50, 51, 53, 56, 56, 66, 69, 69, 72, 78, 80, 90, 111, 128, 129, 129, 130, 137, 142, 142, 150, 150, 152, 152, 159, 163, 171, 173, 190, 191, 195]}, "(0, 0, ζ)": {"ζ = 0": [0, 0, 0, 40, 45, 47, 49, 59, 62, 62, 64, 70, 70, 71, 83, 84, 88, 105, 127, 129, 130, 131, 137, 141, 148, 149, 150, 151, 154, 164, 171, 178, 179, 183, 192, 204], "ζ = 1/4*": [10, 14, 28, 32, 38, 53, 54, 57, 59, 65, 65, 69, 70, 70, 83, 85, 87, 100, 128, 129, 130, 131, 138, 141, 148, 150, 151, 151, 155, 160, 171, 175, 182, 183, 195, 203], "ζ = 1/2": [21, 21, 27, 27, 47, 47, 57, 57, 63, 63, 67, 67, 70, 70, 85, 85, 90, 90, 128, 128, 130, 130, 140, 140, 150, 150, 151, 151, 155, 155, 172, 172, 183, 183, 199, 199]}}, "density_of_states": {"bin_width_cm-1": 20, "percent_of_modes": [0, 4, 15, 19, 10, 2, 12, 20, 9, 9, 0]}, "mean_frequency_cm-1": 111, "mean_frequency_by_element_cm-1": {"Rb": 70, "Ag": 89, "Th": 97, "Se": 136}, "debye_temperature_of_the_mean_frequency_K": 212, "widest_gap_cm-1": 13, "branch_groups": [{"branches": 18, "range_cm-1": [0, 111], "kinetic_energy_percent": {"Rb": 33, "Ag": 24, "Th": 23, "Se": 21}}, {"branches": 18, "range_cm-1": [124, 204], "kinetic_energy_percent": {"Se": 79, "Th": 11}}], "zero_point_energy_meV_per_atom": 20.6, "vibrational_free_energy_meV_per_atom": {"50 K": 19, "100 K": 12, "200 K": -16, "298 K": -56, "600 K": -224, "1000 K": -506}, "vibrational_entropy_J_per_K_mol_atoms": {"50 K": 7.8, "100 K": 19.2, "200 K": 34.4, "298 K": 43.9, "600 K": 61.1, "1000 K": 73.8}, "isochoric_heat_capacity_J_per_K_mol_atoms": {"50 K": 12.3, "100 K": 19.9, "200 K": 23.5, "298 K": 24.3, "600 K": 24.8, "1000 K": 24.9}, "isochoric_specific_heat_at_298_K_J_per_g_K": 0.22, "mean_on_site_force_constant_N_per_m": {"Rb": 27, "Ag": 65, "Th": 161, "Se": 94}, "rms_displacement_along_one_axis_at_298_K_Å": {"Rb": 0.15, "Ag": 0.132, "Th": 0.093, "Se": 0.107}, "rms_displacement_along_one_axis_at_0_K_Å": {"Rb": 0.055, "Ag": 0.048, "Th": 0.032, "Se": 0.044}, "rms_displacement_by_axis_at_298_K_Å": {"Rb": {"a": 0.137, "b": 0.133, "c": 0.177}, "Ag": {"a": 0.131, "b": 0.151, "c": 0.111}, "Th": {"a": 0.078, "b": 0.113, "c": 0.084}, "Se": {"a": 0.101, "b": 0.114, "c": 0.105}}}, "ground_state": {"method": "r²SCAN+rVV10", "program": "dft", "energy_above_hull_meV_per_atom": 0, "magnetic_order": "none"}, "notes_on_the_results": {"notes": ["The zone's boundary is listed only where a wave doubles the cell. The softest mode there has 43% of its kinetic energy on Th, 38% on Se and 17% on Ag, and moves the atoms mostly along c."]}, "run_times": {"this_property": ["r²SCAN+rVV10 single point (12 atoms, 96 k-points): 31 s on 4 vCPUs (Intel Xeon).", "r²SCAN+rVV10 single point, 54 runs: from 12 s (12 atoms, 96 k-points) to 93 s (24 atoms, 48 k-points) on 16 vCPUs, summing to 36 min.", "r²SCAN DFPT permittivity and Born charges with their ground state (12 atoms, 40 k-points, further k-points of its own for the field's response): 32 s on 16 vCPUs (AMD EPYC).", "phonopy, phonon spectrum and thermal properties from given force constants (12 atoms): 5 s on 4 vCPUs (Intel Xeon).", "phonopy, phonon density of states from given force constants (12 atoms): 2 s on 4 vCPUs (Intel Xeon).", "phonopy, phonon dispersion from given force constants (12 atoms): 1 s on 4 vCPUs (Intel Xeon).", "Together these used 9.8 vCPU-hours."]}}